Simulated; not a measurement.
{"film": "MoSi2", "face": "tetragonal MoSi₂(112)", "precursor": "Mo((CH3)3CN)2(N(CH3)2)2", "co_reactants": ["SiHCl3", "H2"], "about": "A calculated cycle of thermal atomic layer deposition (ALD), in growth on one face of the film itself, so it says nothing of nucleation on another material. Its values are calculated, and use a measurement only where they say so. The precursor and the process may never have been tried, and volatility wasn't calculated. * marks an adsorbed species, (g) a gas and (s) a solid. Formulas show which atoms are joined, and no multiple bonds.", "caveat": "In rev-vdW-DF2's tests of this slab with Cl, CO and an adatom, a finer k-mesh than the energies' moved an energy of adsorption by up to 0.02 eV (1.8%), a wider cell (where the site was the same) by 0.03 eV (2.3%), and more held layers by 0.09 eV (7.4%), where the percentages are of those energies' mean size. Its outer atoms shift off their symmetric places, in patterns that lie within 0.02 eV a cell of one another. The film is taken to be this form of the crystal, though it may grow in another, or be amorphous.", "series": ["Thermal ALD on tetragonal MoSi₂(112) with SiHCl3 and then H2, in which the metal's precursor changes", "Thermal ALD on tetragonal MoSi₂(112) from Mo((CH3)3CN)2(N(CH3)2)2, in which the co-reactant changes", "Thermal ALD from Mo((CH3)3CN)2(N(CH3)2)2 and SiHCl3 and then H2, in which the film or its face changes"], "conditions": "Mo((CH3)3CN)2(N(CH3)2)2 at 10 Pa for 2 s, then SiHCl3 at 100 Pa for 10 s, then H2 at 100 Pa for 10 s, each followed by 5 s in vacuum.", "method": {"slab": "The slab was cut from the crystal at rev-vdW-DF2's lattice (a = 3.215, c = 7.867 Å), and is 8.3 Å thick, with its lowest 57% of atoms held and Si outermost. In rev-vdW-DF2 it had the lowest surface energy of 19 endings of 9 low-index faces that aren't polar, each in its smallest cell, at chemical potentials midway between those of the film's equilibria with its two neighbouring solids.", "dft": "Plane-wave PAW DFT in our DFT code. Each adsorbed fragment and each step was calculated alone on a slab about 11 to 14 Å wide. Learned potentials proposed poses and paths, and rev-vdW-DF2 gave the structures and the adsorbates' harmonic vibrations. r²SCAN+rVV10, optB88-vdW and RPBE are single points on those. optB88-vdW is close kin to rev-vdW-DF2, so their agreement shows little. RPBE has no dispersion, and can leave a molecule unbound on those structures, which acts as a false barrier to its landing, so its kinetics means little for bulky precursors.", "network": "The steps were listed by rule: the loss of each ligand, the scissions of small fragments, chosen transfers of H and of ligands, and the ways to volatile products. A step outside that list may be faster. A metal complex or silane that any of our cycles doses is taken only in the pose in which it lands, even where a step makes it on the face. Some have a form that is lower by 0.2 to about 2 eV, so such a step can be far too slow. A larger ligand breaks down only by the one or two routes that a rough search with the learned potential PET-MAD found easiest, and takes H in one order. That choice matters: for one Ru precursor, adding other cycles' carbon fragments cut the growth 7 to 600 times, and the precursor's own deposition thousands of times.", "rates": "Harmonic transition-state theory, on the adsorbates' own modes less a saddle's lowest, with those under 50 cm⁻¹ raised to that, and ideal gases with their full entropy. There's no tunnelling, and equivalent paths count once. Diffusion and a molecule's landing in its adsorbed state are assumed to have no barrier. An atom joins or leaves a solid, with no barrier, as a bare adatom. On a flat face a lone one usually lies well above the solid, so the last ligand may leave more easily at a real step or island. A metal atom can also do so with one of the face's O, as at a kink, and in a further run with one halogen. Either can give etching, which may or may not be real. Where DFT's layers of a compound film's own elements, or of Al or Zn, gather into islands, atoms also pass straight between those and the solids, which can speed etching as well as growth, though a step's values are a lone adatom's. Other atoms first have to leave theirs.", "simulation": "Our own mean-field rate equations, with 15 sites a nm² and nothing fitted to measurements, ran from the clean face for up to 100 cycles. Residues can go on building up for thousands, so even a growth that isn't marked as still changing may later fall, or stop. By-products never return, one with a metal, Si or B but no C or H leaves no faster than its vapour pressure in that functional allows (where it isn't also a reactant, and the calculated solids and 100 Pa of O2 can make it up; RPBE's is often many powers of ten above the others', and can give false etching), and the face keeps its structure. In a cycle, residues stay on top and block the face, and a solid that their chemical potentials favour is only noted. The precursor was also run by itself, on the steps that all its cycles on this face share, and once more with its metal's carbides, nitrides, oxides and phosphides free to grow and one atomic layer of the film within reach. Any carbon of its own can also become graphite, with no barrier, in a third such run, and in no other. In those three its own O, and its N except on a nitride, are crowded as its other fragments are. No other solid has a surface of its own, so the model can miss the growth of an oxide that ends a real window. The cycles ended sooner only where they repeated exactly, or were very slow to integrate. Any others are marked as still changing if their deposit varied by over 5% plus 0.005 atoms a nm² in the last 30, unless they swing. A swing's mean can depend on the time steps. The metal and each calculated compound of the film's two elements can grow, with no barrier to nucleation or to mixing, though a bare metal atom reaches a compound only through its pure solid, and one atomic layer of the earlier film can react in each cycle, or in the whole of a reactant's run by itself. Many windows rest on that depth. Si or B that nothing takes up stays adsorbed, so its dose limits itself by assumption. Bare foreign adatoms that are under 1e-20 a site name no solid, unless the face also holds islands of them, or bare carbon chains.", "crowding": "A fragment's binding weakens as in DFT's layers of it, or of one with the same two or more atoms other than H, and steeply beyond the densest, which a small cell can make too sharp for a large ligand. Any other, and NH3, is raised by the layer's spreading pressure times its van der Waals footprint, and if it's volatile by at most its binding. Any attraction in DFT's layers is left out, unless single atoms gather into islands. A gas with a calculated vapour pressure counts as volatile above 1e-4 Pa, a sharp switch that can itself start or stop the growth. Only this cycle's own layers lend their curves, so another cycle on this face may crowd the same fragment differently. A molecule that may lie on top of the layer takes almost no room, so one that evaporates slowly can pile up past a layer. A metal complex's saddle is raised as its reactants are, and any other by the mean of its two sides. There are no hydrogen bonds between unlike species, so NH3 and H2O are hindered too much. In 5678 of our rev-vdW-DF2 calculations of a fragment or a saddle in a layer of another, made after this rule was chosen, the mean rise was 0.52 eV, and 0.80 eV by this rule, whose mean error was 0.50 eV (77% of the rises' mean size). 40% of those layers were of O, CO, Cl or F, and 75% on pure metals. A full layer can jam, since a step's products need their whole size in it, which can give a false lack of growth. Growth can be very sensitive to those sizes: making one residue 7% smaller cut one cycle's a hundredfold, and giving fragments that differ only in H their own sizes, in place of one, moved some onsets by over 200 K, in several functionals alike. The model also assumes that H crowds only H, that bare metal atoms crowd only each other, that a co-reactant's own O, N, halogen, Si, B, Al or Zn species crowd only each other (but for O beside a halide or oxide precursor), and that all the rest crowd each other. In DFT's layers those groups do crowd each other. The assumption stands in for a real layer's defects and for reactions on top of it, so the groups' amounts can add up to more than a real face holds. One further run has a single group. Where a layer was calculated in two cells, and its lone fragment binds more strongly in the wider one than in the narrower, that gain is left out, as is any smaller repulsion."}, "checks_against_measurements": ["This model missed our pass mark against published processes (70% of each outcome right, and temperatures within 50 K, better than guessing their median and 75% in order). So did an earlier version, whose cases guided its changes. It ran at its own doses, on flat faces, and is fitted to no case, but wasn't built blind to any. Growth counted, self-limited or not, at any temperature that the paper tried, unless one foreign solid stayed favoured. The figures are rev-vdW-DF2's. Its new cases are too few for a pass. Of 6 processes that grew the metal, it grew it in 3, but all of those are just old cases with one more dose. In 6 that grew an oxide or a nitride, it grew no metal, but nothing else either. For 7 precursors, its temperatures of decomposition were a mean 219 K from the published ones (42% of the absolute temperature; +162 K with its sign), or 120 K (23%; +40 K) if their carbon can become graphite, against 85 K for guessing their median. Many of the published ones are only upper bounds, and one is disputed. On the old cases, which are no test of the changes, it grew the metal in 19 of the 24 that did (RPBE in 4, and rev-vdW-DF2 in 2 if every adsorbate crowds every other), and wrongly in 3 of the 11 that didn't. It was off by 78 K (16%; +58 K) in 18 lowest reported temperatures of growth, against 47 K for guessing, and by 267 K (50%; +255 K) in 8 of decomposition, or 126 K (24%; +37 K) with graphite, against 86 K. Temperatures outside 50 to 650 °C count as those ends, and without graphite 9 of the 15 precursors didn't decompose below 650 °C. Most of the processes that grew the metal burn the ligands of Ru, Rh or Ir, and none confirms the model's growth from a chloride, or of a silicide or an aluminide.", "Against the tabulated enthalpies of 26 whole reactions of 12 precursors (halides, carbonyls and RuO₄), for each molecule of precursor, the mean absolute error was 1.57 eV (47% of the mean size) in rev-vdW-DF2, 1.59 (47%) in r²SCAN+rVV10, 1.94 (57%) in optB88-vdW and 1.76 (52%) in RPBE. Every one was too far uphill in every method, so the methods' spread doesn't show this error. VASP repeated three of them in all but RPBE, and was a further 0.05 to 0.36 eV uphill (2% to 13% of the error). In rev-vdW-DF2, 93 differences between them of over 0.3 eV (5.1 on average) were 15% off, and 95% had the right sign. So rev-vdW-DF2 missed our pass mark (0.5 eV and 15%). For 3 that burn two precursors' ligands, the mean absolute error was 5.53 eV (8.9% of the mean size) in rev-vdW-DF2, 4.46 (7.1%) in r²SCAN+rVV10, 5.67 (9.1%) in optB88-vdW and 4.88 (7.8%) in RPBE. So rev-vdW-DF2 missed our pass mark (the same).", "Against 15 barriers of small molecules on Ru, Rh, Ir and NiAl, derived from measurements (three are those of functionals that match molecular beams, one of them RPBE), the mean absolute error was 0.41 eV (46% of the mean size) in rev-vdW-DF2, 0.50 (55%) in r²SCAN+rVV10, 0.35 (39%) in optB88-vdW and 0.16 (18%) in RPBE. On average rev-vdW-DF2 put the 7 from the gas 0.56 eV (77%) too low, the 5 splittings on the surface 0.29 eV (31%) too low and the 3 recombinations 0.28 eV (22%) too high. In rev-vdW-DF2, 29 differences between them of over 0.2 eV (0.87 on average) were 58% off, and 86% had the right sign. So rev-vdW-DF2 missed our pass mark (0.2 eV and 25%, with differences under 50% off and 85% right in sign). RPBE met it. Trends between faces are barely tested. No measured case had a halogen, a precursor or a large ligand, or was on Mo or a silicide.", "Against 9 binding energies of H, O and small molecules on Ru, Rh and Ir, derived from measurements, the mean absolute error was 0.33 eV (29% of the mean size) in rev-vdW-DF2, 0.49 (43%) in r²SCAN+rVV10, 0.33 (29%) in optB88-vdW and 0.29 (25%) in RPBE. In rev-vdW-DF2, all of them were too strong. RPBE's error is mostly that of NH₃ and two alkanes, which it binds too weakly or not at all. In rev-vdW-DF2, 7 differences between them of over 0.2 eV (0.61 on average) were 25% off, and 100% had the right sign. So rev-vdW-DF2 missed our pass mark (0.2 eV and 25%, with differences under 50% off and 85% right in sign). Trends between faces are barely tested. No measured case had a halogen, a precursor or a large ligand, or was on Mo or a compound."], "this_network": {"fragments": 103, "steps": {"with a saddle": 143, "with no saddle on their lowest proposed path": 7, "with an estimated top": 3, "dropped, since a fragment of theirs falls apart by itself": 1}, "layers": 19}, "how_steps_are_given": "Each functional's list is the reaction energy and the barrier (electronic, in eV), and log10 of the rate constant per second at 200, 300 and 400 °C. All are for the bare face, and count from reactants that lie apart, so crowding changes them. A rate is the constant times each reactant's coverage, and a landing's is for one site at its dose's pressure. The bonds and the prefactor are rev-vdW-DF2's, and the prefactor goes with the electronic barrier at 300 °C. The lists of fastest steps rank only scissions, chosen transfers and desorption, and not additions or most other reverse steps, which may be faster.", "cycle": {"simulation": "rev-vdW-DF2's at 450 °C", "outcome": "self-limited growth, with solid Si3N4 favoured", "its last cycle's balance for each Mo atom, to two figures, without traces but with side reactions, which an endless supply of gas can make huge": "Mo((CH3)3CN)2(N(CH3)2)2(g) + 14 SiHCl3(g) + 1.9 H2(g) → MoSi2(s) + 2 CH3C(CH2)CH3(g) + 2 CH3NCH2(g) + 12 SiCl2(g) + 0.37 N2(g) + 18 HCl(g) + 1.2 NH3(g)", "route": "One closed route along that cycle's net flows, for one unit of MoSi2. Others run beside it, so its net reaction needn't be the balance.", "net": {"reaction": "Mo((CH3)3CN)2(N(CH3)2)2(g) + 2 SiHCl3(g) + 3 H2(g) → MoSi2(s) + 2 CH3C(CH2)CH3(g) + 2 CH3NCH2(g) + 6 HCl(g) + 2 NH3(g)", "electronic energy, and free energy at 200, 300 and 400 °C with each gas at 1 bar, in eV": {"rev-vdW-DF2": [5.31, 0.73, -0.19, -1.1], "r²SCAN+rVV10": [5.62, 1.04, 0.12, -0.79], "optB88-vdW": [6.13, 1.55, 0.63, -0.28], "RPBE": [3.89, -0.69, -1.61, -2.52]}, "agreement": "The functionals disagree on the sign at 300 °C, where they differ by up to 2.24 eV, or 351% of its mean size.", "by_other_methods": {"about": "Enthalpy at 298 K, partly from measurement. The gases and the solid's free atoms are in each method, in Gaussians, with rev-vdW-DF2's vibrations. The atoms condense by their elements' measured enthalpies of sublimation (CRC Handbook, 2000), and a compound forms from its elements in rev-vdW-DF2. It has no spin–orbit coupling, whose lowering of a heavy atom would put deposition further downhill. No rate or simulation uses it. Against the tabulated enthalpies of 12 reductions of gaseous halides and oxides by H₂, the mean absolute error was 0.46 eV (20% of the mean size) in ωB97M-V, 0.55 (23%) in ωB97M(2) and 0.35 (15%) in CCSD(T). So ωB97M-V missed our pass mark (0.5 eV and 15%). On the 26 reactions by which the slabs' methods were checked, the mean absolute error was 0.72 eV (21% of the mean size) in ωB97M-V, 0.85 (25%) in ωB97M(2) and 0.32 (9.4%) in CCSD(T). On the 3 that burn ligands, the mean absolute error was 1.68 eV (2.7% of the mean size) in ωB97M-V, 1.68 (2.7%) in ωB97M(2) and 0.32 (2.1%) in CCSD(T) (on the 1 that gave a value). No scored case had Rh or Ir.", "enthalpy_at_25_°C_eV": {"ωB97M-V": 3.66, "ωB97M(2)": 4.56}}}, "doses": [{"dose": "Mo((CH3)3CN)2(N(CH3)2)2", "sum": "3/7 MoSi2(s) + Mo((CH3)3CN)2(N(CH3)2)2(g) → 2/7 Mo5Si3(s) + 2 CH3C(CH2)CH3(g) + 2 CH3NCH2(g) + 2 H2(g) + 2 N*", "steps": [{"step": "Mo((CH3)3CN)2(N(CH3)2)2(g) → Mo((CH3)3CN)2(N(CH3)2)2*", "rev-vdW-DF2": [-3.08, 0.0, 3.7, 3.6, 3.6], "r²SCAN+rVV10": [-3.47, 0.0, 3.7, 3.6, 3.6], "optB88-vdW": [-3.25, 0.0, 3.7, 3.6, 3.6], "RPBE": [-0.06, 0.0, -7.0, -6.8, -6.7]}, {"step": "Mo((CH3)3CN)2(N(CH3)2)2* → Mo((CH3)3CN)2(N(CH3)2)* + N(CH3)2*", "rev-vdW-DF2": [-1.5, 0.3, 9.8, 10.4, 10.8], "r²SCAN+rVV10": [-1.59, 0.36, 9.3, 9.9, 10.4], "optB88-vdW": [-1.4, 0.3, 9.8, 10.4, 10.8], "RPBE": [-1.81, 0.23, 10.6, 11.0, 11.3], "bonds_at_the_saddle": "Mo–N 3.82 Å", "log10_prefactor": 13.0}, {"step": "Mo((CH3)3CN)2(N(CH3)2)* → Mo((CH3)3CN)2* + N(CH3)2*", "rev-vdW-DF2": [-0.67, 0.38, 9.8, 10.5, 10.9], "r²SCAN+rVV10": [-0.84, 0.49, 8.6, 9.5, 10.1], "optB88-vdW": [-0.62, 0.37, 9.9, 10.6, 11.0], "RPBE": [-0.71, 0.24, 11.3, 11.7, 12.0], "bonds_at_the_saddle": "Mo–N 2.98 Å", "log10_prefactor": 13.8}, {"step": "Mo((CH3)3CN)2* → Mo((CH3)3CN)* + (CH3)3CN*", "rev-vdW-DF2": [-0.15, 1.24, -0.8, 1.5, 3.1], "r²SCAN+rVV10": [-0.09, 1.34, -1.8, 0.6, 2.4], "optB88-vdW": [-0.14, 1.24, -0.7, 1.5, 3.1], "RPBE": [-0.35, 1.39, -2.4, 0.2, 2.0], "bonds_at_the_saddle": "Mo–N 2.51 Å", "log10_prefactor": 12.4}, {"step": "Mo((CH3)3CN)* → Mo(CH3C(CH2)(CH3)N)* + H*", "rev-vdW-DF2": [-0.11, 1.04, 2.8, 4.5, 5.7], "r²SCAN+rVV10": [-0.06, 1.13, 1.9, 3.7, 5.0], "optB88-vdW": [-0.12, 1.11, 2.1, 3.9, 5.2], "RPBE": [-0.08, 1.16, 1.5, 3.5, 4.8], "bonds_at_the_saddle": "C–H 1.78 Å", "log10_prefactor": 13.7}, {"step": "Mo(CH3C(CH2)(CH3)N)* → Mo* + CH3C(CH2)(CH3)N*", "note": "Its lowest proposed path only rose, with no saddle, so the barrier is a lower bound for that path.", "rev-vdW-DF2": [-0.03, 0.88, 2.9, 4.5, 5.7], "r²SCAN+rVV10": [-0.14, 0.69, 5.0, 6.2, 7.1], "optB88-vdW": [-0.04, 0.87, 3.0, 4.6, 5.8], "RPBE": [0.33, 1.3, -1.6, 0.8, 2.5], "log10_prefactor": 12.3}, {"step": "(CH3)3CN* → CH3C(CH2)(CH3)N* + H*", "rev-vdW-DF2": [-0.4, 1.81, -5.0, -1.9, 0.3], "r²SCAN+rVV10": [-0.52, 1.79, -4.8, -1.7, 0.5], "optB88-vdW": [-0.41, 1.91, -6.0, -2.7, -0.4], "RPBE": [-0.38, 1.85, -5.4, -2.2, 0.0], "bonds_at_the_saddle": "C–H 1.47 Å", "log10_prefactor": 14.1}, {"step": "CH3C(CH2)(CH3)N* → CH3C(CH2)CH3* + N*", "times": "2", "rev-vdW-DF2": [0.18, 0.8, 5.9, 7.4, 8.4], "r²SCAN+rVV10": [0.17, 0.87, 5.2, 6.8, 7.9], "optB88-vdW": [0.14, 0.74, 6.6, 7.9, 8.8], "RPBE": [0.06, 0.57, 8.4, 9.4, 10.1], "bonds_at_the_saddle": "C–N 2.62 Å", "log10_prefactor": 14.4}, {"step": "CH3C(CH2)CH3* → CH3C(CH2)CH3(g)", "times": "2", "rev-vdW-DF2": [1.19, 1.19, 6.0, 8.1, 9.5], "r²SCAN+rVV10": [1.34, 1.34, 4.4, 6.7, 8.4], "optB88-vdW": [1.19, 1.19, 5.9, 8.0, 9.4], "RPBE": [0.23, 0.23, 13.0, 13.1, 13.1], "log10_prefactor": 18.5}, {"step": "N(CH3)2* → CH3NCH2* + H*", "times": "2", "rev-vdW-DF2": [0.32, 1.15, 1.5, 3.4, 4.7], "r²SCAN+rVV10": [0.26, 1.2, 0.9, 2.9, 4.3], "optB88-vdW": [0.31, 1.17, 1.2, 3.1, 4.5], "RPBE": [0.48, 1.32, -0.3, 1.9, 3.4], "bonds_at_the_saddle": "C–H 1.75 Å", "log10_prefactor": 13.5}, {"step": "CH3NCH2* → CH3NCH2(g)", "times": "2", "rev-vdW-DF2": [1.63, 1.63, 1.2, 4.1, 6.1], "r²SCAN+rVV10": [1.82, 1.82, -0.8, 2.5, 4.7], "optB88-vdW": [1.66, 1.66, 1.0, 3.9, 5.9], "RPBE": [0.84, 0.84, 9.7, 11.1, 12.0], "log10_prefactor": 18.5}, {"step": "2 H* → H2*", "times": "2", "rev-vdW-DF2": [0.98, 1.68, -3.9, -0.9, 1.2], "r²SCAN+rVV10": [1.19, 1.86, -5.8, -2.5, -0.1], "optB88-vdW": [1.0, 1.76, -4.7, -1.6, 0.6], "RPBE": [0.97, 1.75, -4.6, -1.5, 0.7], "bonds_at_the_saddle": "H–H 0.95 Å", "log10_prefactor": 13.8}, {"step": "H2* → H2(g)", "times": "2", "rev-vdW-DF2": [0.06, 0.06, 11.5, 11.4, 11.4], "r²SCAN+rVV10": [0.06, 0.06, 11.5, 11.5, 11.4], "optB88-vdW": [0.08, 0.08, 11.3, 11.3, 11.2], "RPBE": [-0.02, 0.0, 12.3, 12.1, 12.0], "log10_prefactor": 12.0}, {"step": "Mo* → Mo(s)", "reaction_energy_eV": {"rev-vdW-DF2": -0.7, "r²SCAN+rVV10": -0.64, "optB88-vdW": -0.71, "RPBE": -0.48}}, {"step": "5/7 MoSi2(s) → 1/7 Mo5Si3(s) + Si*", "times": "2", "reaction_energy_eV": {"rev-vdW-DF2": 0.59, "r²SCAN+rVV10": 0.69, "optB88-vdW": 0.53, "RPBE": 0.58}}, {"step": "1/2 Mo(s) + Si* → 1/2 MoSi2(s)", "times": "2", "reaction_energy_eV": {"rev-vdW-DF2": -0.72, "r²SCAN+rVV10": -0.85, "optB88-vdW": -0.66, "RPBE": -0.72}}]}, {"dose": "SiHCl3", "sum": "2/7 Mo5Si3(s) + 2 SiHCl3(g) → 10/7 MoSi2(s) + 2 HCl(g) + 4 Cl*", "steps": [{"step": "SiHCl3(g) → SiHCl3*", "times": "2", "rev-vdW-DF2": [-0.4, 0.0, 4.8, 4.8, 4.7], "r²SCAN+rVV10": [-0.41, 0.0, 4.8, 4.8, 4.8], "optB88-vdW": [-0.5, 0.0, 4.8, 4.8, 4.8], "RPBE": [0.22, 0.22, -1.1, -0.4, 0.1]}, {"step": "SiHCl3* → SiCl3* + H*", "times": "2", "rev-vdW-DF2": [-1.22, 0.5, 7.3, 8.1, 8.7], "r²SCAN+rVV10": [-1.36, 0.59, 6.3, 7.3, 8.0], "optB88-vdW": [-1.21, 0.55, 6.8, 7.7, 8.3], "RPBE": [-1.19, 0.67, 5.4, 6.6, 7.4], "bonds_at_the_saddle": "Si–H 1.60 Å", "log10_prefactor": 12.5}, {"step": "SiCl3* → SiCl2* + Cl*", "times": "2", "rev-vdW-DF2": [-0.32, 0.23, 10.1, 10.5, 10.8], "r²SCAN+rVV10": [-0.35, 0.3, 9.3, 9.8, 10.2], "optB88-vdW": [-0.26, 0.34, 8.8, 9.5, 9.9], "RPBE": [-0.12, 0.61, 6.0, 7.1, 7.9], "bonds_at_the_saddle": "Cl–Si 2.62 Å", "log10_prefactor": 12.5}, {"step": "SiCl2* → SiCl* + Cl*", "times": "2", "rev-vdW-DF2": [-0.26, 0.29, 9.4, 10.0, 10.4], "r²SCAN+rVV10": [-0.31, 0.37, 8.6, 9.3, 9.8], "optB88-vdW": [-0.18, 0.32, 9.1, 9.7, 10.1], "RPBE": [-0.37, 0.32, 9.2, 9.8, 10.2], "bonds_at_the_saddle": "Cl–Si 2.32 Å", "log10_prefactor": 12.6}, {"step": "SiCl* → Cl* + Si*", "times": "2", "rev-vdW-DF2": [-0.59, 0.3, 9.5, 10.1, 10.4], "r²SCAN+rVV10": [-0.56, 0.52, 7.2, 8.1, 8.8], "optB88-vdW": [-0.61, 0.23, 10.3, 10.7, 11.0], "RPBE": [-0.62, 0.35, 9.0, 9.6, 10.1], "bonds_at_the_saddle": "Si–Cl 2.22 Å", "log10_prefactor": 12.7}, {"step": "1/7 Mo5Si3(s) + Si* → 5/7 MoSi2(s)", "times": "2", "reaction_energy_eV": {"rev-vdW-DF2": -0.59, "r²SCAN+rVV10": -0.69, "optB88-vdW": -0.53, "RPBE": -0.58}}, {"step": "Cl* + H* → HCl*", "times": "2", "rev-vdW-DF2": [1.75, 1.96, -7.1, -3.6, -1.1], "r²SCAN+rVV10": [1.94, 2.19, -9.5, -5.5, -2.7], "optB88-vdW": [1.8, 2.05, -8.0, -4.3, -1.7], "RPBE": [1.74, 2.02, -7.7, -4.0, -1.5], "bonds_at_the_saddle": "Cl–H 1.47 Å", "log10_prefactor": 13.7}, {"step": "HCl* → HCl(g)", "times": "2", "rev-vdW-DF2": [0.27, 0.27, 11.5, 11.9, 12.1], "r²SCAN+rVV10": [0.29, 0.29, 11.3, 11.7, 12.0], "optB88-vdW": [0.3, 0.3, 11.2, 11.6, 11.9], "RPBE": [-0.01, 0.0, 13.0, 13.1, 13.1], "log10_prefactor": 14.2}]}, {"dose": "H2", "sum": "5 H2(g) + 4 Cl* + 2 N* → 4 HCl(g) + 2 NH3(g)", "steps": [{"step": "H2(g) → H2*", "times": "5", "rev-vdW-DF2": [-0.06, 0.0, 5.8, 5.7, 5.7], "r²SCAN+rVV10": [-0.06, 0.0, 5.8, 5.7, 5.7], "optB88-vdW": [-0.08, 0.0, 5.8, 5.7, 5.7], "RPBE": [0.02, 0.02, 5.8, 5.7, 5.7]}, {"step": "H2* → 2 H*", "times": "5", "rev-vdW-DF2": [-0.98, 0.7, 3.0, 4.2, 4.9], "r²SCAN+rVV10": [-1.19, 0.66, 3.4, 4.5, 5.2], "optB88-vdW": [-1.0, 0.76, 2.4, 3.6, 4.5], "RPBE": [-0.97, 0.78, 2.2, 3.4, 4.3], "bonds_at_the_saddle": "H–H 0.95 Å", "log10_prefactor": 10.3}, {"step": "Cl* + H* → HCl*", "times": "4", "values": "as above"}, {"step": "HCl* → HCl(g)", "times": "4", "values": "as above"}, {"step": "H* + N* → NH*", "times": "2", "rev-vdW-DF2": [0.03, 1.3, -0.2, 2.1, 3.7], "r²SCAN+rVV10": [0.06, 1.43, -1.6, 1.0, 2.8], "optB88-vdW": [0.09, 1.39, -1.2, 1.3, 3.1], "RPBE": [0.07, 1.35, -0.7, 1.7, 3.4], "bonds_at_the_saddle": "N–H 1.57 Å", "log10_prefactor": 13.6}, {"step": "NH* + H* → NH2*", "times": "2", "rev-vdW-DF2": [0.12, 1.8, -5.0, -1.8, 0.4], "r²SCAN+rVV10": [0.12, 1.85, -5.7, -2.3, 0.0], "optB88-vdW": [0.15, 1.88, -6.0, -2.6, -0.2], "RPBE": [-0.11, 1.81, -5.2, -1.9, 0.3], "bonds_at_the_saddle": "N–H 1.56 Å", "log10_prefactor": 14.0}, {"step": "NH2* + H* → NH3*", "times": "2", "rev-vdW-DF2": [0.58, 1.45, -2.7, -0.1, 1.8], "r²SCAN+rVV10": [0.64, 1.57, -4.0, -1.2, 0.8], "optB88-vdW": [0.67, 1.54, -3.7, -0.9, 1.1], "RPBE": [0.58, 1.54, -3.7, -0.9, 1.1], "bonds_at_the_saddle": "N–H 1.47 Å", "log10_prefactor": 12.6}, {"step": "NH3* → NH3(g)", "times": "2", "rev-vdW-DF2": [0.94, 0.94, 6.5, 8.0, 9.0], "r²SCAN+rVV10": [1.09, 1.09, 4.9, 6.7, 8.0], "optB88-vdW": [0.91, 0.91, 6.8, 8.2, 9.2], "RPBE": [0.59, 0.59, 10.2, 11.1, 11.7], "log10_prefactor": 16.3}]}]}, "competing_reactions": {"fastest_steps_of_each_reactant_and_ligand": {"Mo((CH3)3CN)2(N(CH3)2)2*": [{"step": "Mo((CH3)3CN)2(N(CH3)2)2* → Mo((CH3)3CN)2(N(CH3)2)* + N(CH3)2*", "values": "as above"}, {"step": "Mo((CH3)3CN)2(N(CH3)2)2* + H* → Mo((CH3)3CN)2(N(CH3)2)* + HN(CH3)2*", "rev-vdW-DF2": [-1.14, 1.59, -2.4, 0.4, 2.4], "r²SCAN+rVV10": [-1.21, 1.73, -4.0, -0.9, 1.3], "optB88-vdW": [-0.95, 1.68, -3.4, -0.4, 1.8], "RPBE": [-1.35, 1.57, -2.3, 0.5, 2.5], "bonds_at_the_saddle": "Mo–N 3.65 Å, N–H 1.45 Å", "log10_prefactor": 14.4}, {"step": "Mo((CH3)3CN)2(N(CH3)2)2* → Mo((CH3)3CN)2(CH3NCH2)(N(CH3)2)* + H*", "rev-vdW-DF2": [0.04, 1.36, -2.2, 0.2, 1.8], "r²SCAN+rVV10": [-0.03, 1.47, -3.3, -0.8, 1.0], "optB88-vdW": [0.07, 1.39, -2.4, 0.0, 1.7], "RPBE": [-0.18, 2.11, -10.1, -6.4, -3.7], "bonds_at_the_saddle": "C–H 1.62 Å", "log10_prefactor": 12.2}, {"step": "Mo((CH3)3CN)2(N(CH3)2)2* → Mo((CH3)3CN)2(N(CH3)2)2(g)", "rev-vdW-DF2": [3.08, 3.08, -8.6, -3.1, 0.7], "r²SCAN+rVV10": [3.47, 3.47, -12.7, -6.5, -2.1], "optB88-vdW": [3.25, 3.25, -10.4, -4.6, -0.5], "RPBE": [0.06, 0.06, 13.0, 13.1, 13.1], "log10_prefactor": 24.0}], "SiHCl3*": [{"step": "SiHCl3* → SiHCl3(g)", "rev-vdW-DF2": [0.4, 0.4, 12.3, 12.8, 13.1], "r²SCAN+rVV10": [0.41, 0.41, 12.2, 12.7, 13.1], "optB88-vdW": [0.5, 0.5, 11.2, 11.9, 12.4], "RPBE": [-0.22, 0.0, 13.0, 13.1, 13.1], "log10_prefactor": 16.3}, {"step": "SiHCl3* → SiCl3* + H*", "values": "as above"}, {"step": "SiHCl3* → SiHCl2* + Cl*", "rev-vdW-DF2": [-1.3, 0.56, 6.7, 7.7, 8.3], "r²SCAN+rVV10": [-1.4, 0.69, 5.3, 6.5, 7.4], "optB88-vdW": [-1.29, 0.65, 5.8, 6.9, 7.7], "RPBE": [-1.25, 0.81, 4.0, 5.5, 6.5], "bonds_at_the_saddle": "Cl–Si 2.26 Å", "log10_prefactor": 12.6}], "H2*": [{"step": "H2* → H2(g)", "values": "as above"}, {"step": "H2* → 2 H*", "values": "as above"}], "(CH3)3CN*": [{"step": "(CH3)3CN* → CH3C(CH2)(CH3)N* + H*", "values": "as above"}], "N(CH3)2*": [{"step": "N(CH3)2* → CH3NCH2* + H*", "values": "as above"}]}, "the_precursor_alone": {"about": "One dose and purge of the precursor on the clean face at 400 °C, in rev-vdW-DF2's simulation.", "gases_given_off_less_taken_up_per_nm2": {"CH3NCH2(g)": 9.3, "CH3C(CH2)CH3(g)": 7.7, "H2(g)": 6.6, "Mo((CH3)3CN)2(N(CH3)2)2(g)": -4.7, "(CH3)3CNH2(g)": 1.7, "HN(CH3)2(g)": 0.16, "NH3(g)": 0.027}, "left_on_each_nm2": {"N*": 7.7, "H*": 0.12}, "one_of_its_routes": "3/7 MoSi2(s) + Mo((CH3)3CN)2(N(CH3)2)2(g) → 2/7 Mo5Si3(s) + (CH3)3CNH2(g) + CH3C(CH2)CH3(g) + 2 CH3NCH2(g) + 1/2 H2(g) + N*", "steps": [{"step": "Mo((CH3)3CN)2(N(CH3)2)2(g) → Mo((CH3)3CN)2(N(CH3)2)2*", "values": "as above"}, {"step": "Mo((CH3)3CN)2(N(CH3)2)2* → Mo((CH3)3CN)2(N(CH3)2)* + N(CH3)2*", "values": "as above"}, {"step": "Mo((CH3)3CN)2(N(CH3)2)* → Mo((CH3)3CN)2* + N(CH3)2*", "values": "as above"}, {"step": "Mo((CH3)3CN)2* → Mo((CH3)3CN)* + (CH3)3CN*", "values": "as above"}, {"step": "Mo((CH3)3CN)* → Mo(CH3C(CH2)(CH3)N)* + H*", "values": "as above"}, {"step": "Mo(CH3C(CH2)(CH3)N)* → Mo* + CH3C(CH2)(CH3)N*", "values": "as above"}, {"step": "CH3C(CH2)(CH3)N* → CH3C(CH2)CH3* + N*", "values": "as above"}, {"step": "CH3C(CH2)CH3* → CH3C(CH2)CH3(g)", "values": "as above"}, {"step": "N(CH3)2* → CH3NCH2* + H*", "times": "2", "values": "as above"}, {"step": "(CH3)3CN* + H* → (CH3)3CNH*", "rev-vdW-DF2": [0.22, 1.66, -3.6, -0.7, 1.4], "r²SCAN+rVV10": [0.21, 1.71, -4.2, -1.1, 1.1], "optB88-vdW": [0.23, 1.73, -4.3, -1.2, 1.0], "RPBE": [-0.26, 1.62, -3.2, -0.3, 1.8], "bonds_at_the_saddle": "N–H 1.59 Å", "log10_prefactor": 14.0}, {"step": "(CH3)3CNH* + H* → (CH3)3CNH2*", "rev-vdW-DF2": [0.36, 1.37, -1.2, 1.2, 3.0], "r²SCAN+rVV10": [0.4, 1.5, -2.6, 0.1, 2.0], "optB88-vdW": [0.45, 1.45, -2.1, 0.5, 2.3], "RPBE": [0.4, 1.48, -2.4, 0.3, 2.1], "bonds_at_the_saddle": "N–H 1.54 Å", "log10_prefactor": 13.3}, {"step": "(CH3)3CNH2* → (CH3)3CNH2(g)", "rev-vdW-DF2": [1.37, 1.37, 3.7, 6.0, 7.6], "r²SCAN+rVV10": [1.51, 1.51, 2.2, 4.7, 6.5], "optB88-vdW": [1.41, 1.41, 3.3, 5.6, 7.3], "RPBE": [0.55, 0.55, 12.4, 13.1, 13.1], "log10_prefactor": 18.0}, {"step": "CH3NCH2* → CH3NCH2(g)", "times": "2", "values": "as above"}, {"step": "2 H* → H2*", "times": "1/2", "values": "as above"}, {"step": "H2* → H2(g)", "times": "1/2", "values": "as above"}, {"step": "Mo* → Mo(s)", "values": "as above"}, {"step": "5/7 MoSi2(s) → 1/7 Mo5Si3(s) + Si*", "times": "2", "values": "as above"}, {"step": "1/2 Mo(s) + Si* → 1/2 MoSi2(s)", "times": "2", "values": "as above"}]}, "by_thermodynamics": {"about": "Each reactant's most favourable overall reaction by itself or with the film, whatever its rate, among the calculated solids and this network's gases, by rev-vdW-DF2's free energy at 300 °C.", "Mo((CH3)3CN)2(N(CH3)2)2": {"reaction": "13/6 MoSi2(s) + Mo((CH3)3CN)2(N(CH3)2)2(g) → Si3N4(s) + 19/6 MoC(s) + 4/3 SiC(s) + 15/2 CH4(g)", "electronic energy, and free energy at 200, 300 and 400 °C with each gas at 1 bar, in eV": {"rev-vdW-DF2": [-10.04, -14.23, -14.95, -15.66], "r²SCAN+rVV10": [-10.97, -15.16, -15.88, -16.59], "optB88-vdW": [-10.77, -14.96, -15.68, -16.39], "RPBE": [-8.23, -12.43, -13.14, -13.85]}, "agreement": "The functionals agree on the sign at 300 °C, where they differ by up to 2.74 eV, or 18% of its mean size."}, "SiHCl3": {"reaction": "SiHCl3(g) → 1/4 Si(s) + 3/4 SiCl4(g) + 1/2 H2(g)", "electronic energy, and free energy at 200, 300 and 400 °C with each gas at 1 bar, in eV": {"rev-vdW-DF2": [-0.01, -0.08, -0.09, -0.1], "r²SCAN+rVV10": [0.0, -0.07, -0.08, -0.09], "optB88-vdW": [0.0, -0.06, -0.07, -0.09], "RPBE": [0.08, 0.01, 0.0, -0.01]}, "agreement": "The functionals disagree on the sign at 300 °C, where they differ by up to 0.09 eV."}, "H2": "none"}, "decomposition_in_the_gas": {"method": "Single points in Gaussian bases in our DFT code, on PBE0-D3(BJ) structures, for the single steps that a search with the learned potential OrbMol-v2 found likeliest. Saddles have transition-state theory's rates, and bonds that break without one a ceiling, from rejoining at every collision. The rates are for 10 Pa of the vapour in 100 Pa of N2, and are forward ones alone, so less is lost where the products rejoin. Surfaces, chains and routes of several steps aren't counted, and can be far faster. Against 5 measured rates of silanes' and aluminium alkyls' eliminations at high pressure, the rates were off by a mean factor of 18.1 in ωB97M-V, 19.8 in PBE0-D3(BJ) and 86.0 in r²SCAN-D4. As free-energy barriers, in ωB97M-V, 8 differences between them of over 0.2 eV (0.68 on average) were 29% off, and 100% had the right sign. So ωB97M-V missed our pass mark (tenfold, with differences under 50% off and 85% right in sign). No transition metal's rate was checked, nor the slowing at low pressure. These rates aren't in the simulation.", "Mo((CH3)3CN)2(N(CH3)2)2": {"fastest_at_400_°C": "Mo((CH3)3CN)2(N(CH3)2)2 → Mo(CH3C(CH3)N)((CH3)3CN)(N(CH3)2)2 + CH3", "log10 of a ceiling on the calculated channels' forward rate per second at 200, 300 and 400 °C": {"ωB97M-V": [-6.4, -2.9, 0.1], "PBE0-D3(BJ)": [-5.2, -2.0, 0.5], "r²SCAN-D4": [-5.2, -1.6, 1.5], "ωB97M(2)": [-6.3, -3.0, -0.6]}}, "SiHCl3": {"fastest_at_400_°C": "SiHCl3 → SiCl2 + HCl", "log10 of the calculated channels' forward rate per second at 200, 300 and 400 °C": {"ωB97M-V": [-18.0, -12.5, -8.6], "PBE0-D3(BJ)": [-16.2, -11.0, -7.4], "r²SCAN-D4": [-15.6, -10.5, -7.0], "ωB97M(2)": [-18.8, -13.1, -9.2], "CCSD(T)": [-18.4, -12.8, -8.9]}}, "H2": {"fastest_at_400_°C": "H2 → 2 H", "log10 of a ceiling on the calculated channels' forward rate per second at 200, 300 and 400 °C": {"ωB97M-V": [-39.8, -31.6, -25.8], "PBE0-D3(BJ)": [-38.0, -30.1, -24.5], "r²SCAN-D4": [-39.4, -31.3, -25.6], "ωB97M(2)": [-39.8, -31.6, -25.8], "CCSD(T)": [-40.2, -31.9, -26.1]}}}}, "simulated_growth": {"about": "Simulated every 25 °C. Growth is the metal's atoms a nm² in the last cycle, and counts from 0.15. It's unlimited, as in chemical vapour deposition, if it's over 30 or if a dose of the precursor by itself still deposits over a quarter as much after 200 to 1,900 s of it, on the shared steps, which lack any traps or routes that this cycle's add. That deposit may then still be changing, by tenfold or more. What one reactant deposits otherwise is named at about that share, and etching is a net loss of the metal. Such rates assume an endless supply of gas. Self-limited growth needn't be saturated, since the cycle may clear the residues that stop a reactant by itself. A window is where growth is self-limited, the metal's share of the deposit is within 9 at.% of the film's, the precursor doesn't go on depositing with its residues, and no foreign solid is named. One is named only if it's favoured at the end of every dose (in unlimited growth, of the precursor's), among the elements and the incomplete set of compounds, nearly all binary, that were calculated. The face also has to hold over one atom a nm² of each of its foreign elements, even if only in whole ligands, so a solid may be favoured within a window too. Of several, the one that gains most for each of its atoms is named, though another may be more stable. Wherever growth passed those tests as self-limited, up to five cycles were also run with the precursor's dose 100 times as long, and likewise with that of any co-reactant with Al or Zn. The precursor's part of a deposit is its metal, and that co-reactant's is all the rest. Unless that part was then under 4.5 atoms a nm², or under 7.5 times the usual growth, whole runs followed with the dose 10 and 100 times as long, and one that swings gives its mean. A rise from one length to the next is steep if each usual dose's length adds over 0.15 atoms a nm², and over a quarter of the usual growth. Growth doesn't count as self-limited where that part passes 45 atoms a nm² (80 for the precursor on a metal, with a co-reactant of Si or B, or with one of Al or Zn where the precursor alone deposits under 0.15) with or after a steep rise, even if it then levels off. Where the hundredfold dose gave under 45, but over 13.5 and over 22.5 times the usual growth, a dose 1,000 times as long was run too, which counts only if its own rise is steep. All those runs start from the clean face, which a longer dose can poison sooner, so a rise can be missed. The amounts are given up to 400 °C, and not for the further runs. All four functionals put every checked deposition from a halide, a carbonyl or RuO4 too far uphill, by about half of its enthalpy's mean size, so a lack of growth, or etching, may be false even where they agree.", "doubt": "Any metal from the precursor by itself grows at this compound face's rates, though it would soon cover the face, so such growth may be false. The precursor's carbon has no sink in the model's main runs, so any that stays shuts the face, and limits the growth by assumption. A lack of deposition by the precursor alone, or a window's upper end, is therefore no sign that it's stable. In the other limit, if its carbon can also become graphite with no barrier, which may be too easy, the precursor alone first goes on depositing at 500 °C in rev-vdW-DF2. Only bare C atoms and chains become graphite, so any other fragments can jam the face, and delay that by over 100 K. Near or below the simulated amounts of N*, DFT's layers rebuild the face or react, so their saturation is unsure, and a real face may go on reacting.", "rev-vdW-DF2": {"outcomes": {"50 to 425 °C": "no growth of MoSi2, with solid Si3N4 favoured", "450 to 475 °C": "self-limited growth, with solid Si3N4 favoured", "500 °C": "self-limited growth, with solid Si3N4 favoured; the precursor by itself deposits more if its residues can form MoN", "525 to 600 °C": "unlimited growth, off the film's composition, with solid Si3N4 favoured; the precursor by itself deposits more if its residues can form MoN", "625 to 650 °C": "unlimited growth, off the film's composition, with solid MoN favoured; the precursor by itself deposits more if its residues can form MoN"}, "°C": [100, 150, 200, 250, 300, 350, 400], "Mo in a cycle": [0, 0, 0.0062, 0.025, 0, 0.012, 0.047], "Si in a cycle": [0, 0, 0, 0, 0.025, 0.025, 0.093], "Mo from the precursor alone, with no sink for its carbon": [0, 0, 0.011, 0.011, 0.011, 0, 0], "Mo from the precursor alone, if its residues can form solids, and its carbon graphite, with no barrier": [0, 0, 0.028, 0.023, 0.015, 0.0059, 0], "still_changing_in_the_last_cycle": "250 to 275 °C", "earlier_cycles_that_did_grow_where_the_last_doesn't,_if_ten_or_more": {"275 °C": 16, "300 °C": 12}, "C left in broken ligands by its first dose": [0, 0, 0, 0.0056, 0], "at_400_°C_where_the_cycles_give_no_growth": {"left_on_each_nm2": {"N*": 9.5, "Cl*": 2.8, "Si*": 0.12, "H*": 0.098}, "most_limiting_step": "NH* + H* → NH2*, in the dose and purge of H2. Its barrier on the bare face is 1.80 eV. Made ten times faster both ways, it raises the growth a few cycles later from 0.047 to 0.1, the most of 23 tried that pile up no residue. Over the last 20 of 200 more cycles the mean growth is 0.1 with that haste, and 0.047 without."}}, "r²SCAN+rVV10": {"outcomes": {"50 to 225 °C": "no growth of MoSi2, with solid Si3N4 favoured", "250 to 300 °C": "no growth of MoSi2, with solid Si3N4 favoured; the precursor by itself deposits more if its residues can form MoN", "325 to 400 °C": "no growth of MoSi2, with solid Si3N4 favoured", "425 °C": "self-limited growth, off the film's composition, with solid Si3N4 favoured", "450 to 475 °C": "self-limited growth, with solid Si3N4 favoured", "500 to 575 °C": "self-limited growth, off the film's composition, with solid Si3N4 favoured", "600 to 625 °C": "self-limited growth, off the film's composition, with solid Si3N4 favoured; the precursor by itself deposits more if its residues can form MoN", "650 °C": "unlimited growth, off the film's composition, with solid Si3N4 favoured; the precursor by itself deposits more if its residues can form MoN"}, "°C": [100, 150, 200, 250, 300, 350, 400], "Mo in a cycle": [0, 0, 0.011, 0.009, 0.0054, 0.029, 0.086], "Si in a cycle": [0, 0, 0, 0, 0, 0.015, 0.091], "Mo from the precursor alone, with no sink for its carbon": [0, 0, 0.021, 0.025, 0.0056, 0, 0], "the same if its residues can form solids": [0, 0, 0.025, 0.18, 0.85, 0, 0], "Mo from the precursor alone, if its residues can form solids, and its carbon graphite, with no barrier": [0, 0, 0.025, 0.18, 0.85, 0, 0], "still_changing_in_the_last_cycle": "225 to 250 °C", "earlier_cycles_that_did_grow_where_the_last_doesn't,_if_ten_or_more": {"250 °C": 14, "275 °C": 17, "300 °C": 12}, "C left in broken ligands by its first dose": [0.03, 0.4, 0.033, 0, 0, 0, 0], "at_400_°C_where_the_cycles_give_no_growth": {"left_on_each_nm2": {"N*": 11, "Cl*": 3.8, "H*": 0.74, "MoCl*": 0.27}, "most_limiting_step": "NH* + H* → NH2*, in the dose and purge of H2. Its barrier on the bare face is 1.85 eV. Made ten times faster both ways, it raises the growth a few cycles later from 0.086 to 0.28, the most of 18 tried that pile up no residue. Over the last 20 of 200 more cycles the mean growth is 0.29 with that haste, and 0.086 without."}}, "optB88-vdW": {"outcomes": {"50 to 475 °C": "no growth of MoSi2, with solid Si3N4 favoured", "500 °C": "unlimited growth, off the film's composition, with solid Si3N4 favoured", "525 to 650 °C": "unlimited growth, off the film's composition, with solid Si3N4 favoured; the precursor by itself deposits more if its residues can form MoN"}, "°C": [100, 150, 200, 250, 300, 350, 400], "Mo in a cycle": [0, 0, 0, 0.024, 0.009, 0, 0.0051], "Si in a cycle": [0, 0, 0, 0, 0.0065, 0.028, 0.01], "Mo from the precursor alone, with no sink for its carbon": [0, 0, 0.023, 0.0055, 0.011, 0.021, 0], "Mo from the precursor alone, if its residues can form solids, and its carbon graphite, with no barrier": [0, 0, 0.027, 0.012, 0.025, 0.006, 0], "still_changing_in_the_last_cycle": "275 to 300 °C", "earlier_cycles_that_did_grow_where_the_last_doesn't,_if_ten_or_more": {"300 °C": 12, "325 °C": 14}, "C left in broken ligands by its first dose": [0, 0, 0, 0, 0.011], "at_400_°C_where_the_cycles_give_no_growth": {"left_on_each_nm2": {"N*": 11, "Cl*": 4.0, "H*": 0.27}, "most_limiting_step": "2 N* → N2*, in the dose and purge of SiHCl3. Its barrier on the bare face is 2.87 eV. Made ten times faster both ways, it raises the growth a few cycles later from 0.0051 to 0.015, the most of 22 tried that pile up no residue. Over the last 20 of 200 more cycles the mean growth is 0.019 with that haste, and 0.0051 without."}}, "RPBE": {"outcomes": {"50 to 650 °C": "no growth of MoSi2"}, "°C": [100, 150, 200, 250, 300, 350, 400], "Mo in a cycle": [0, 0, 0, 0, 0, 0, 0], "Si in a cycle": [0, 0, 0, 0, 0, 0, 0], "Mo from the precursor alone, with no sink for its carbon": [0, 0, 0, 0, 0, 0, 0], "Mo from the precursor alone, if its residues can form solids, and its carbon graphite, with no barrier": [0, 0, 0, 0, 0, 0, 0], "C left in broken ligands by its first dose": [0, 0, 0, 0, 0, 0, 0], "at_400_°C_where_the_cycles_give_no_growth": {"left_on_each_nm2": {"H*": 0.22}, "most_limiting_step": "None was confirmed. Making Cl* + H* → HCl* ten times faster both ways raises the growth a few cycles later from 5.9e-07 to 1.8e-06, the most of 22 tried that pile up no residue, but that gain fades. Over the last 20 of 200 more cycles the mean growth is 9.3e-08 with that haste, and 1.4e-07 without. No other step was followed so long."}}, "rev-vdW-DF2, if every adsorbate crowds every other": {"50 to 275 °C": "no growth of MoSi2, with solid Si3N4 favoured", "300 to 375 °C": "no growth of MoSi2, with solid Si3N4 favoured; the precursor by itself deposits more if its residues can form MoN", "400 to 450 °C": "no growth of MoSi2, with solid Si3N4 favoured", "475 °C": "unlimited growth, off the film's composition, with solid Si3N4 favoured", "500 to 650 °C": "unlimited growth, off the film's composition, with solid MoN favoured; the precursor by itself deposits more if its residues can form MoN"}, "rev-vdW-DF2, if a metal atom can join or leave the film with one halogen, as at a kink": {"50 to 425 °C": "no growth of MoSi2, with solid Si3N4 favoured", "450 to 475 °C": "self-limited growth, with solid Si3N4 favoured", "500 °C": "self-limited growth, with solid Si3N4 favoured; the precursor by itself deposits more if its residues can form MoN", "525 to 600 °C": "unlimited growth, off the film's composition, with solid Si3N4 favoured; the precursor by itself deposits more if its residues can form MoN", "625 to 650 °C": "unlimited growth, off the film's composition, with solid MoN favoured; the precursor by itself deposits more if its residues can form MoN"}}, "one_simulated_cycle": {"about": "Cycle 39 of rev-vdW-DF2's simulation at 450 °C, on each nm². Only the largest amounts are given.", "doses": [{"dose": "Mo((CH3)3CN)2(N(CH3)2)2", "gases_given_off_less_taken_up": {"CH3NCH2(g)": 0.35, "CH3C(CH2)CH3(g)": 0.35, "H2(g)": 0.33, "Mo((CH3)3CN)2(N(CH3)2)2(g)": -0.18, "HCl(g)": 0.047, "N2(g)": 0.014}, "left_after_its_purge": {"N*": 9.2, "Cl*": 1.3}, "change_in_solids": {"MoSi2(s)": -0.065, "Mo5Si3(s)": 0.048}}, {"dose": "SiHCl3", "gases_given_off_less_taken_up": {"SiHCl3(g)": -2.5, "SiCl2(g)": 2.2, "HCl(g)": 0.92, "H2(g)": 0.82, "N2(g)": 0.029}, "left_after_its_purge": {"N*": 9.2, "Cl*": 3.7}, "change_in_solids": {"MoSi2(s)": 0.25, "Mo5Si3(s)": -0.05}}, {"dose": "H2", "gases_given_off_less_taken_up": {"HCl(g)": 2.3, "H2(g)": -1.5, "NH3(g)": 0.22, "N2(g)": 0.023}, "left_after_its_purge": {"N*": 8.9, "Cl*": 1.4}, "change_in_solids": {}}]}, "simulated_window_up_to_400_°C": {"rev-vdW-DF2": "none", "r²SCAN+rVV10": "none", "optB88-vdW": "none", "RPBE": "none", "agreement": "No functional has one.", "rev-vdW-DF2, if every adsorbate crowds every other": "none", "rev-vdW-DF2, if a metal atom can join or leave the film with one halogen, as at a kink": "none"}}